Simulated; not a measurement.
{"series": "H2O* + F* → HF* + OH*, on the clean faces of conductors", "what_changes": "the face", "about": "These values are gathered from the members' own records, and the series may have further members that aren't given here. A pair of members is compared in the methods that have both. The methods disagree on it if two put it in opposite orders, each by more than any stated margin, and it's otherwise too close to tell if one is within that margin. Signs are counted likewise. A percentage is null where the mean size is within the margin. Agreement between methods doesn't show that they're right.", "quantities": [{"quantity": "the reaction's energy, in eV", "methods_and_checks": ["Plane-wave PAW DFT. rev-vdW-DF2 made the structures and vibrations, from starts that learned potentials proposed, and r²SCAN+rVV10, optB88-vdW and RPBE are single points on those structures. optB88-vdW is close kin to rev-vdW-DF2, so their agreement shows little, and RPBE has no dispersion, so it binds large fragments too weakly. A star marks what is adsorbed. Each fragment is alone in its cell on a clean face, where a film that grows is crowded and rough. Energies are electronic, with no zero-point energy unless they say so. Against 9 binding energies of H, O and small molecules on Ru, Rh and Ir, derived from measurements, the mean absolute error was 0.33 eV (29% of the mean size) in rev-vdW-DF2, 0.49 (43%) in r²SCAN+rVV10, 0.33 (29%) in optB88-vdW and 0.29 (25%) in RPBE. In rev-vdW-DF2, all of them were too strong. RPBE's error is mostly that of NH₃ and two alkanes, which it binds too weakly or not at all. In rev-vdW-DF2, 7 differences between them of over 0.2 eV (0.61 on average) were 25% off, and 100% had the right sign. So rev-vdW-DF2 missed our pass mark (0.2 eV and 25%, with differences under 50% off and 85% right in sign). Trends between faces are barely tested. No measured case had a halogen, a precursor or a large ligand, or was on Mo or a compound."], "members": [{"member": "Co(0001)", "rev-vdW-DF2": 0.21, "r²SCAN+rVV10": 0.37, "optB88-vdW": 0.24, "RPBE": 0.13}, {"member": "Cu(111)", "rev-vdW-DF2": 0.24, "r²SCAN+rVV10": 0.34, "optB88-vdW": 0.27, "RPBE": 0.2}, {"member": "Ir(100)", "rev-vdW-DF2": 0.02, "r²SCAN+rVV10": 0.14, "optB88-vdW": 0.04, "RPBE": -0.12}, {"member": "Ir(111)", "rev-vdW-DF2": 0.31, "r²SCAN+rVV10": 0.41, "optB88-vdW": 0.34, "RPBE": 0.23}, {"member": "Ir(211)", "rev-vdW-DF2": 0.12, "r²SCAN+rVV10": 0.2, "optB88-vdW": 0.13, "RPBE": 0.07}, {"member": "Mo(110)", "rev-vdW-DF2": 0.24, "r²SCAN+rVV10": 0.3, "optB88-vdW": 0.28, "RPBE": 0.29}, {"member": "Mo(111)", "rev-vdW-DF2": 0.45, "r²SCAN+rVV10": 0.39, "optB88-vdW": 0.48, "RPBE": 0.61}, {"member": "Mo(321)", "rev-vdW-DF2": 0.41, "r²SCAN+rVV10": 0.46, "optB88-vdW": 0.43, "RPBE": 0.42}, {"member": "Pt(111)", "rev-vdW-DF2": 0.1, "r²SCAN+rVV10": 0.15, "optB88-vdW": 0.13, "RPBE": 0.08}, {"member": "Rh(100)", "rev-vdW-DF2": 0.14, "r²SCAN+rVV10": 0.23, "optB88-vdW": 0.17, "RPBE": 0.07}, {"member": "Rh(111)", "rev-vdW-DF2": 0.18, "r²SCAN+rVV10": 0.29, "optB88-vdW": 0.21, "RPBE": 0.1}, {"member": "Rh(211)", "rev-vdW-DF2": 0.15, "r²SCAN+rVV10": 0.22, "optB88-vdW": 0.17, "RPBE": 0.12}, {"member": "Ru(0001)", "rev-vdW-DF2": 0.26, "r²SCAN+rVV10": 0.32, "optB88-vdW": 0.29, "RPBE": 0.29}, {"member": "W(110)", "rev-vdW-DF2": 0.3, "r²SCAN+rVV10": 0.29, "optB88-vdW": 0.34, "RPBE": 0.37}, {"member": "tetragonal WSi₂(112)", "rev-vdW-DF2": 0.56, "r²SCAN+rVV10": 0.68, "optB88-vdW": 0.54, "RPBE": 0.49}, {"member": "η₂-CuAl(001)", "rev-vdW-DF2": 0.82, "r²SCAN+rVV10": 0.93, "optB88-vdW": 0.83, "RPBE": 0.91}, {"member": "θ-CuAl₂(001)", "rev-vdW-DF2": 0.65, "r²SCAN+rVV10": 0.49, "optB88-vdW": 0.7, "RPBE": 0.74}, {"member": "θ-CuAl₂(101)", "rev-vdW-DF2": 0.65, "r²SCAN+rVV10": 0.72, "optB88-vdW": 0.66, "RPBE": 0.65}], "agreement": {"margin": 0.05, "all methods but RPBE": {"on_each_member's_sign": {"agree": 17, "disagree": 0, "too_close_to_tell": 1}, "on_each_pair's_order": {"agree": 117, "disagree": 2, "too_close_to_tell": 34}}, "all methods": {"on_each_member's_sign": {"agree": 17, "disagree": 1}, "on_each_pair's_order": {"agree": 108, "disagree": 9, "too_close_to_tell": 36}}, "r²SCAN+rVV10 against rev-vdW-DF2": {"on_each_member's_sign": {"agree": 17, "disagree": 0, "too_close_to_tell": 1}, "on_each_pair's_order": {"agree": 117, "disagree": 2, "too_close_to_tell": 34}, "mean_difference": 0.0622, "mean_absolute_difference_as_percent_of_the_mean_size": 27.2, "mean_absolute_difference_in_changes_between_members_as_percent_of_their_mean_size": 30.2}, "optB88-vdW against rev-vdW-DF2": {"on_each_member's_sign": {"agree": 17, "disagree": 0, "too_close_to_tell": 1}, "on_each_pair's_order": {"agree": 133, "disagree": 0, "too_close_to_tell": 20}, "mean_difference": 0.0244, "mean_absolute_difference_as_percent_of_the_mean_size": 8.3, "mean_absolute_difference_in_changes_between_members_as_percent_of_their_mean_size": 6.4}, "RPBE against rev-vdW-DF2": {"on_each_member's_sign": {"agree": 17, "disagree": 0, "too_close_to_tell": 1}, "on_each_pair's_order": {"agree": 124, "disagree": 2, "too_close_to_tell": 27}, "mean_difference": -0.00889, "mean_absolute_difference_as_percent_of_the_mean_size": 20.0, "mean_absolute_difference_in_changes_between_members_as_percent_of_their_mean_size": 35.8}}}, {"quantity": "the barrier, as the rise from the reactants to the highest of them, the top and the products, in eV", "methods_and_checks": ["Plane-wave PAW DFT. rev-vdW-DF2 made the structures and vibrations, from starts that learned potentials proposed, and r²SCAN+rVV10, optB88-vdW and RPBE are single points on those structures. optB88-vdW is close kin to rev-vdW-DF2, so their agreement shows little, and RPBE has no dispersion, so it binds large fragments too weakly. A star marks what is adsorbed. Each fragment is alone in its cell on a clean face, where a film that grows is crowded and rough. Energies are electronic, with no zero-point energy unless they say so. Against 15 barriers of small molecules on Ru, Rh, Ir and NiAl, derived from measurements (three are those of functionals that match molecular beams, one of them RPBE), the mean absolute error was 0.41 eV (46% of the mean size) in rev-vdW-DF2, 0.50 (55%) in r²SCAN+rVV10, 0.35 (39%) in optB88-vdW and 0.16 (18%) in RPBE. On average rev-vdW-DF2 put the 7 from the gas 0.56 eV (77%) too low, the 5 splittings on the surface 0.29 eV (31%) too low and the 3 recombinations 0.28 eV (22%) too high. In rev-vdW-DF2, 29 differences between them of over 0.2 eV (0.87 on average) were 58% off, and 86% had the right sign. So rev-vdW-DF2 missed our pass mark (0.2 eV and 25%, with differences under 50% off and 85% right in sign). RPBE met it. Trends between faces are barely tested. No measured case had a halogen, a precursor or a large ligand, or was on Mo or a silicide."], "members": [{"member": "Co(0001)", "rev-vdW-DF2": 0.21, "r²SCAN+rVV10": 0.41, "optB88-vdW": 0.24, "RPBE": 0.28}, {"member": "Cu(111)", "note": "The minimum just before the top, with the reactants side by side, lies 0.22 eV below them apart, so the barrier from there is that much higher.", "rev-vdW-DF2": 0.24, "r²SCAN+rVV10": 0.34, "optB88-vdW": 0.27, "RPBE": 0.2}, {"member": "Ir(100)", "note": "The minimum just after the top lies 0.25 eV below the products apart, so the way back from there is that much higher. The minimum just before the top, with the reactants side by side, lies 0.42 eV below them apart, so the barrier from there is that much higher.", "rev-vdW-DF2": 0.02, "r²SCAN+rVV10": 0.14, "optB88-vdW": 0.04, "RPBE": 0.0}, {"member": "Ir(111)", "rev-vdW-DF2": 0.31, "r²SCAN+rVV10": 0.41, "optB88-vdW": 0.34, "RPBE": 0.23}, {"member": "Ir(211)", "note": "The saddle's mode hardly changes the reacting O–H or H–F distance, so it's mainly another motion, such as a turn, a slide or an approach to the slab.", "rev-vdW-DF2": 0.29, "r²SCAN+rVV10": 0.33, "optB88-vdW": 0.28, "RPBE": 0.39}, {"member": "Mo(110)", "rev-vdW-DF2": 0.48, "r²SCAN+rVV10": 0.57, "optB88-vdW": 0.51, "RPBE": 0.48}, {"member": "Mo(111)", "note": "The minimum just before the top, with the reactants side by side, lies 0.24 eV below them apart, so the barrier from there is that much higher.", "rev-vdW-DF2": 0.55, "r²SCAN+rVV10": 0.47, "optB88-vdW": 0.57, "RPBE": 0.72}, {"member": "Mo(321)", "rev-vdW-DF2": 0.62, "r²SCAN+rVV10": 0.65, "optB88-vdW": 0.63, "RPBE": 0.64}, {"member": "Pt(111)", "note": "The saddle's mode hardly changes the reacting O–H or H–F distance, so it's mainly another motion, such as a turn, a slide or an approach to the slab. The minimum just after the top lies 0.25 eV below the products apart, so the way back from there is that much higher. The minimum just before the top, with the reactants side by side, lies 0.56 eV below them apart, so the barrier from there is that much higher.", "rev-vdW-DF2": 0.1, "r²SCAN+rVV10": 0.15, "optB88-vdW": 0.13, "RPBE": 0.08}, {"member": "Rh(100)", "note": "In DFT a rough band between a minimum of the reactants and one of the products showed no saddle above both, so the top is the highest minimum on it. The minimum just before the top, with the reactants side by side, lies 0.34 eV below them apart, so the barrier from there is that much higher.", "rev-vdW-DF2": 0.14, "r²SCAN+rVV10": 0.24, "optB88-vdW": 0.17, "RPBE": 0.07}, {"member": "Rh(111)", "note": "The minimum just before the top, with the reactants side by side, lies 0.42 eV below them apart, so the barrier from there is that much higher.", "rev-vdW-DF2": 0.19, "r²SCAN+rVV10": 0.29, "optB88-vdW": 0.21, "RPBE": 0.16}, {"member": "Rh(211)", "note": "The saddle's mode hardly changes the reacting O–H or H–F distance, so it's mainly another motion, such as a turn, a slide or an approach to the slab.", "rev-vdW-DF2": 0.18, "r²SCAN+rVV10": 0.22, "optB88-vdW": 0.17, "RPBE": 0.24}, {"member": "Ru(0001)", "note": "The minimum just before the top, with the reactants side by side, lies 0.19 eV below them apart, so the barrier from there is that much higher.", "rev-vdW-DF2": 0.28, "r²SCAN+rVV10": 0.32, "optB88-vdW": 0.3, "RPBE": 0.32}, {"member": "W(110)", "note": "The minimum just before the top, with the reactants side by side, lies 0.28 eV below them apart, so the barrier from there is that much higher.", "rev-vdW-DF2": 0.47, "r²SCAN+rVV10": 0.46, "optB88-vdW": 0.49, "RPBE": 0.54}, {"member": "tetragonal WSi₂(112)", "note": "The top moves distant atoms of the slab by up to 0.41 Å, so its energy may include a change of the face itself.", "rev-vdW-DF2": 0.56, "r²SCAN+rVV10": 0.7, "optB88-vdW": 0.57, "RPBE": 0.69}, {"member": "η₂-CuAl(001)", "note": "The minimum just before the top, with the reactants side by side, lies 0.50 eV below them apart, so the barrier from there is that much higher.", "rev-vdW-DF2": 1.11, "r²SCAN+rVV10": 1.17, "optB88-vdW": 1.11, "RPBE": 1.13}, {"member": "θ-CuAl₂(001)", "note": "The minimum just after the top lies 0.21 eV below the products apart, so the way back from there is that much higher. The minimum just before the top, with the reactants side by side, lies 0.37 eV below them apart, so the barrier from there is that much higher.", "rev-vdW-DF2": 0.67, "r²SCAN+rVV10": 0.54, "optB88-vdW": 0.71, "RPBE": 0.74}, {"member": "θ-CuAl₂(101)", "note": "The minimum just before the top, with the reactants side by side, lies 0.14 eV below them apart, so the barrier from there is that much higher.", "rev-vdW-DF2": 0.71, "r²SCAN+rVV10": 0.76, "optB88-vdW": 0.7, "RPBE": 0.65}], "agreement": {"margin": 0.05, "all methods but RPBE": {"on_each_member's_sign": {"agree": 17, "disagree": 0, "too_close_to_tell": 1}, "on_each_pair's_order": {"agree": 122, "disagree": 5, "too_close_to_tell": 26}}, "all methods": {"on_each_member's_sign": {"agree": 17, "disagree": 0, "too_close_to_tell": 1}, "on_each_pair's_order": {"agree": 114, "disagree": 12, "too_close_to_tell": 27}}, "r²SCAN+rVV10 against rev-vdW-DF2": {"on_each_member's_sign": {"agree": 17, "disagree": 0, "too_close_to_tell": 1}, "on_each_pair's_order": {"agree": 123, "disagree": 4, "too_close_to_tell": 26}, "mean_difference": 0.0578, "mean_absolute_difference_as_percent_of_the_mean_size": 20.8, "mean_absolute_difference_in_changes_between_members_as_percent_of_their_mean_size": 27.2}, "optB88-vdW against rev-vdW-DF2": {"on_each_member's_sign": {"agree": 17, "disagree": 0, "too_close_to_tell": 1}, "on_each_pair's_order": {"agree": 134, "disagree": 0, "too_close_to_tell": 19}, "mean_difference": 0.0172, "mean_absolute_difference_as_percent_of_the_mean_size": 5.2, "mean_absolute_difference_in_changes_between_members_as_percent_of_their_mean_size": 5.7}, "RPBE against rev-vdW-DF2": {"on_each_member's_sign": {"agree": 17, "disagree": 0, "too_close_to_tell": 1}, "on_each_pair's_order": {"agree": 124, "disagree": 2, "too_close_to_tell": 27}, "mean_difference": 0.0239, "mean_absolute_difference_as_percent_of_the_mean_size": 15.0, "mean_absolute_difference_in_changes_between_members_as_percent_of_their_mean_size": 26.8}}}]}